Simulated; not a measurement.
{"material": "amorphous SiO₂/largely crystalline HfO₂ with an oxide layer of 75% Ge and 25% Al", "family": "dipole layers between amorphous silica and largely crystalline hafnia", "design": {"dopant": "Ge", "codopant": "Al", "share": 25}, "added_cations_1e14_per_cm2": {"Al": 1.81, "Ge": 5.44}, "method": "Learned potentials made this structure. NEP89 quenched the two films, and PET-MAD relaxed them, and then, with every mass set to 25 u, melted the middle of the stack at 5000 K, held it at 3200 K for 4.5 ps, cooled it to 1400 K in 9 ps and then to 100 K, and relaxed it. r²SCAN at 500 eV (PAW, Γ point, dipole correction) then relaxed it for up to 12 steps, towards 0.12 eV/Å. Atoms tagged 0 stayed where the potentials put them, and those tagged 2 moved as one body. The undoped stacks' and crystalline oxides' values were calculated beforehand in the DFT code, with the same PAW files. A threshold shift is the vacuum step of a blank, which is the same stack with a layer of HfO₂, less this stack's.", "check_against_measurements": "This method missed its check: for six elements, differences between mean shifts were 0.32 V off, where 0.25 was allowed and predicting no change gives 0.44. That supports a large change's direction, and not its size. The other quantities are unchecked. Measured with Al alone, in other stacks: +40 mV for each 10¹⁴/cm² (Suarez-Segovia et al., IEEE Electron Device Letters), and +0.12 V for 0.56 nm of its oxide (Zheng et al., IEEE Transactions on Electron Devices, 2022). No measured shift was compared for Ge.", "limits": "There is no silicon channel, gate metal or fixed charge, and the layer was put at the interface by hand. The potentials have no explicit long-range electrostatics. PET-MAD's energies favour large dipoles more than r²SCAN's do, so it probably exaggerates differences between layers. The slab's free faces can set its gap. The melt's height is fixed by an assumed volume for each oxide, which the added thickness mostly repeats.", "note": "This is one small glass. Its step scatters from glass to glass by 0.6 to 1.2 V, depending on the layer, so only the mean of many is a prediction. A state's shares are as the DFT code divides it among the atoms, and another division would give other shares.", "zero_of_the_shifts": "The blank only adds HfO₂ to HfO₂, which should shift nothing, yet its vacuum step lies 0.26 ± 0.05 V from that of the stack with no layer, for an unknown cause. So the zero of these shifts is unsure by about that much, and those from the blank were mostly more negative than the measured ones.", "threshold_shift_of_all_cells_V": {"mean": 0.017, "standard_error": 0.077, "cells": 126, "mean_from_the_stack_with_no_layer": 0.277}, "r2SCAN": {"vacuum_step_hafnia_less_silica_eV": -1.46, "slab_gap_eV": 4.164, "highest_filled_state_shares": {"O": 0.95, "Si": 0.0, "Hf": 0.04, "Al": 0.0, "Ge": 0.0}, "lowest_empty_state_shares": {"O": 0.52, "Si": 0.02, "Hf": 0.32, "Al": 0.07, "Ge": 0.08}, "threshold_shift_V": -0.22, "largest_force_left_eV_per_angstrom": 0.101, "dopants": {"Al": {"effective_coordination_number": 3.96, "oxygen_bond_angstrom": 1.788, "share_of_its_oxygens_on_Si": 0.0, "share_of_its_oxygens_on_Hf": 0.57}, "Ge": {"effective_coordination_number": 3.99, "oxygen_bond_angstrom": 1.76, "share_of_its_oxygens_on_Si": 0.43, "share_of_its_oxygens_on_Hf": 0.39}}, "Si_O_Si_bridges": 42, "oxygens_on_one_Si": 12, "O_O_bonds": 0}, "structure_from_the_learned_potentials": {"cell_angstrom": [10.5, 10.5, 29.0], "elements": "O O Si O O Si O Si Si O O O Si O O O O O O O O O O Si O O O O O Si Si O Si Si O O O O Si O O O O Si Si O Si Si Si O O Si Si O Si O O O Si O O O Si O Si O O Si O O O Si O O Hf O O O Hf O Hf O O O O O O Hf O O Hf O O O O O Hf O Hf O Hf O Hf O Hf Hf O Hf Hf Hf O Hf O O Hf O O Hf O Hf O Hf O O O O O O O O Hf Hf O Hf O O O O Hf O Hf O O O O Al O Ge O O O Ge Ge O O O Ge Ge O O O O O Ge Al O O", "tags": "10111001000001111011110001100110010111100010001010000010110100100001101012122121121112211211112112221122221222212121212211221221111211122221121211111111111111111111111", "positions_angstrom": [[6.337, 7.185, 11.155], [4.267, 9.809, 8.837], [0.614, 3.707, 10.54], [7.723, 3.047, 14.347], [10.101, 2.561, 13.314], [1.011, 0.326, 6.79], [6.202, 9.382, 6.917], [8.293, 9.526, 13.056], [4.406, 6.244, 7.259], [1.91, 1.123, 5.689], [3.037, 5.492, 7.65], [6.726, 3.792, 5.229], [10.164, 8.204, 6.677], [1.137, 6.585, 10.1], [8.354, 0.605, 13.346], [1.158, 10.368, 12.613], [9.555, 4.182, 10.369], [7.624, 4.59, 7.648], [1.452, 7.748, 12.486], [3.659, 6.849, 11.33], [1.034, 4.402, 11.958], [2.843, 0.806, 10.383], [8.337, 10.475, 7.908], [10.288, 6.881, 9.219], [7.386, 8.302, 8.956], [1.675, 3.967, 9.348], [7.862, 9.189, 11.529], [5.408, 3.419, 7.511], [9.9, 5.67, 8.213], [0.783, 8.964, 13.31], [5.052, 7.108, 12.184], [10.489, 1.35, 7.496], [3.357, 1.663, 6.216], [2.16, 7.444, 11.053], [8.288, 2.269, 6.576], [1.21, 8.956, 14.886], [2.262, 8.818, 10.224], [1.035, 8.609, 17.659], [7.66, 7.911, 10.503], [9.252, 4.658, 5.726], [2.946, 2.609, 7.496], [0.332, 9.541, 6.064], [5.404, 5.942, 13.264], [2.288, 4.052, 7.825], [7.985, 3.82, 6.257], [8.599, 2.178, 9.212], [8.219, 3.259, 10.325], [4.647, 9.438, 7.296], [2.772, 10.065, 9.367], [0.233, 6.815, 6.042], [1.908, 10.267, 8.014], [6.268, 4.406, 8.5], [8.918, 1.454, 7.814], [4.84, 5.424, 5.893], [0.278, 4.057, 13.351], [10.433, 8.205, 8.292], [9.673, 8.772, 13.35], [6.774, 3.954, 9.957], [7.622, 9.087, 7.571], [9.076, 7.1, 10.339], [4.16, 0.255, 6.443], [5.475, 5.844, 8.468], [8.515, 2.202, 13.198], [4.175, 7.852, 7.049], [10.364, 5.351, 6.681], [8.543, 8.26, 6.518], [1.026, 4.237, 6.824], [0.587, 8.134, 16.141], [9.555, 5.066, 13.723], [4.233, 2.712, 5.299], [7.932, 2.595, 11.752], [5.255, 3.833, 5.914], [0.574, 7.847, 20.131], [6.846, 0.716, 23.71], [7.031, 5.977, 19.641], [6.849, 4.215, 23.72], [1.595, 0.714, 23.711], [7.193, 8.989, 14.203], [2.89, 9.456, 23.342], [5.624, 5.861, 18.22], [4.536, 7.66, 18.255], [9.616, 2.463, 21.951], [6.25, 0.648, 19.946], [3.057, 2.006, 18.002], [3.176, 6.168, 17.843], [9.288, 7.715, 23.763], [6.894, 5.962, 21.759], [4.301, 4.289, 17.854], [5.602, 2.433, 17.937], [6.891, 9.465, 21.753], [1.907, 5.971, 19.6], [0.454, 0.8, 16.848], [0.53, 4.181, 20.189], [3.111, 1.425, 15.663], [6.895, 2.472, 21.757], [9.253, 4.122, 16.48], [7.433, 7.543, 16.319], [1.643, 5.96, 21.759], [2.893, 2.459, 23.344], [6.847, 7.717, 23.712], [7.156, 9.323, 19.643], [5.262, 10.171, 15.798], [8.142, 9.462, 23.337], [4.363, 9.458, 21.951], [0.229, 0.713, 22.237], [8.143, 2.461, 23.341], [5.713, 7.769, 20.058], [8.143, 5.962, 23.344], [2.892, 5.957, 23.346], [0.228, 7.712, 22.238], [4.036, 7.709, 23.769], [6.88, 2.562, 19.55], [4.041, 4.208, 23.771], [7.38, 5.881, 15.222], [5.477, 7.71, 22.241], [3.739, 9.621, 18.125], [4.365, 5.96, 21.958], [9.77, 4.161, 18.391], [1.595, 7.709, 23.714], [0.232, 4.213, 22.241], [3.043, 4.222, 19.569], [2.125, 9.52, 19.634], [9.288, 0.71, 23.762], [9.614, 9.464, 21.945], [3.105, 7.723, 19.794], [4.036, 0.704, 23.764], [1.645, 2.469, 21.758], [0.265, 5.952, 18.401], [5.727, 4.169, 20.103], [8.969, 9.811, 18.649], [4.464, 0.774, 17.242], [5.482, 4.212, 22.245], [1.322, 4.038, 14.564], [2.004, 2.451, 19.742], [8.311, 7.668, 20.055], [4.368, 2.462, 21.957], [1.641, 9.46, 21.755], [9.291, 4.211, 23.765], [5.477, 0.71, 22.239], [8.705, 2.052, 18.619], [9.752, 7.762, 18.588], [1.598, 4.212, 23.719], [4.976, 4.463, 15.93], [9.616, 5.962, 21.955], [8.174, 4.308, 19.591], [1.742, 2.203, 16.756], [2.627, 2.161, 12.839], [5.492, 9.646, 14.149], [4.987, 0.639, 13.398], [6.491, 8.685, 17.831], [0.54, 2.089, 10.805], [2.005, 5.297, 15.598], [9.955, 0.826, 18.305], [0.815, 6.541, 15.874], [0.492, 0.652, 19.794], [3.197, 6.18, 14.723], [4.931, 5.918, 14.972], [8.45, 4.53, 15.004], [5.358, 7.368, 15.938], [2.431, 4.013, 16.733], [8.186, 6.492, 17.876], [4.763, 8.485, 13.048], [0.706, 2.793, 18.157], [1.764, 1.22, 11.682], [3.625, 1.47, 14.014], [2.976, 0.691, 20.203], [9.431, 8.203, 16.35]]}, "structure_after_r2SCAN": {"cell_angstrom": [10.5, 10.5, 29.0], "elements": "O O Si O O Si O Si Si O O O Si O O O O O O O O O O Si O O O O O Si Si O Si Si O O O O Si O O O O Si Si O Si Si Si O O Si Si O Si O O O Si O O O Si O Si O O Si O O O Si O O Hf O O O Hf O Hf O O O O O O Hf O O Hf O O O O O Hf O Hf O Hf O Hf O Hf Hf O Hf Hf Hf O Hf O O Hf O O Hf O Hf O Hf O O O O O O O O Hf Hf O Hf O O O O Hf O Hf O O O O Al O Ge O O O Ge Ge O O O Ge Ge O O O O O Ge Al O O", "tags": "10111001000001111011110001100110010111100010001010000010110100100001101012122121121112211211112112221122221222212121212211221221111211122221121211111111111111111111111", "positions_angstrom": [[6.384, 7.185, 11.102], [4.267, 9.809, 8.837], [0.615, 3.701, 10.517], [7.795, 2.997, 14.32], [10.175, 2.545, 13.278], [1.011, 0.326, 6.79], [6.202, 9.382, 6.917], [8.401, 9.506, 12.985], [4.406, 6.244, 7.259], [1.91, 1.123, 5.689], [3.037, 5.492, 7.65], [6.726, 3.792, 5.229], [10.164, 8.204, 6.677], [1.16, 6.575, 10.057], [8.457, 0.57, 13.336], [1.194, 10.351, 12.499], [9.558, 4.185, 10.368], [7.624, 4.59, 7.648], [1.545, 7.71, 12.437], [3.712, 6.807, 11.237], [1.087, 4.394, 11.911], [2.865, 0.832, 10.335], [8.337, 10.475, 7.908], [10.288, 6.881, 9.219], [7.386, 8.302, 8.956], [1.682, 3.965, 9.338], [7.925, 9.214, 11.467], [5.408, 3.419, 7.511], [9.9, 5.67, 8.213], [0.876, 8.95, 13.216], [5.097, 7.052, 12.104], [10.489, 1.35, 7.496], [3.357, 1.663, 6.216], [2.213, 7.415, 10.99], [8.288, 2.269, 6.576], [1.352, 8.967, 14.769], [2.283, 8.814, 10.203], [1.234, 8.564, 17.525], [7.696, 7.918, 10.484], [9.252, 4.658, 5.726], [2.946, 2.609, 7.496], [0.332, 9.541, 6.064], [5.516, 5.871, 13.137], [2.288, 4.052, 7.825], [7.985, 3.82, 6.257], [8.599, 2.178, 9.212], [8.223, 3.256, 10.326], [4.647, 9.438, 7.296], [2.778, 10.069, 9.357], [0.233, 6.815, 6.042], [1.908, 10.267, 8.014], [6.268, 4.406, 8.5], [8.918, 1.454, 7.814], [4.84, 5.424, 5.893], [0.343, 4.047, 13.307], [10.433, 8.205, 8.292], [9.771, 8.733, 13.256], [6.778, 3.95, 9.956], [7.622, 9.087, 7.571], [9.098, 7.091, 10.341], [4.16, 0.255, 6.443], [5.475, 5.844, 8.468], [8.593, 2.165, 13.17], [4.175, 7.852, 7.049], [10.364, 5.351, 6.681], [8.543, 8.26, 6.518], [1.026, 4.237, 6.824], [0.763, 8.115, 16.011], [9.608, 5.046, 13.641], [4.233, 2.712, 5.299], [7.972, 2.553, 11.74], [5.255, 3.833, 5.914], [0.816, 7.736, 19.965], [7.114, 0.618, 23.541], [7.242, 5.889, 19.471], [7.117, 4.118, 23.551], [1.862, 0.616, 23.542], [7.298, 8.908, 14.084], [3.158, 9.359, 23.173], [5.809, 5.768, 18.078], [4.743, 7.575, 18.075], [9.884, 2.366, 21.782], [6.48, 0.562, 19.786], [3.29, 1.952, 17.837], [3.362, 6.088, 17.659], [9.555, 7.618, 23.594], [7.162, 5.865, 21.589], [4.508, 4.184, 17.684], [5.84, 2.354, 17.77], [7.158, 9.368, 21.584], [2.136, 5.893, 19.426], [0.675, 0.726, 16.67], [0.769, 4.082, 20.022], [3.327, 1.361, 15.519], [7.163, 2.375, 21.587], [9.375, 4.083, 16.371], [7.604, 7.52, 16.188], [1.91, 5.862, 21.589], [3.16, 2.362, 23.175], [7.114, 7.619, 23.543], [7.388, 9.243, 19.484], [5.45, 10.117, 15.652], [8.41, 9.365, 23.168], [4.63, 9.361, 21.782], [0.496, 0.616, 22.068], [8.411, 2.364, 23.172], [5.956, 7.682, 19.885], [8.411, 5.865, 23.174], [3.159, 5.86, 23.177], [0.496, 7.615, 22.068], [4.304, 7.612, 23.6], [7.117, 2.476, 19.384], [4.308, 4.111, 23.601], [7.455, 5.844, 15.107], [5.745, 7.613, 22.072], [3.944, 9.537, 17.959], [4.633, 5.863, 21.789], [9.996, 4.057, 18.245], [1.862, 7.612, 23.544], [0.499, 4.116, 22.072], [3.278, 4.144, 19.408], [2.367, 9.432, 19.464], [9.555, 0.613, 23.593], [9.882, 9.366, 21.776], [3.338, 7.628, 19.628], [4.303, 0.607, 23.595], [1.913, 2.372, 21.588], [0.473, 5.854, 18.243], [5.976, 4.074, 19.942], [9.197, 9.731, 18.504], [4.688, 0.702, 17.108], [5.75, 4.115, 22.076], [1.397, 4.031, 14.504], [2.241, 2.365, 19.574], [8.544, 7.585, 19.906], [4.635, 2.365, 21.788], [1.909, 9.363, 21.586], [9.558, 4.113, 23.595], [5.744, 0.613, 22.07], [8.943, 1.96, 18.473], [9.963, 7.658, 18.445], [1.866, 4.115, 23.55], [5.177, 4.385, 15.775], [9.883, 5.865, 21.785], [8.401, 4.227, 19.422], [1.963, 2.127, 16.588], [2.72, 2.137, 12.778], [5.607, 9.584, 14.01], [5.128, 0.575, 13.23], [6.687, 8.651, 17.672], [0.547, 2.086, 10.78], [2.174, 5.261, 15.505], [10.188, 0.73, 18.133], [0.997, 6.529, 15.736], [0.739, 0.565, 19.617], [3.372, 6.103, 14.607], [5.112, 5.862, 14.86], [8.526, 4.49, 14.928], [5.499, 7.319, 15.842], [2.637, 3.937, 16.58], [8.36, 6.452, 17.718], [4.806, 8.41, 12.993], [0.929, 2.697, 17.989], [1.795, 1.238, 11.637], [3.795, 1.427, 13.864], [3.221, 0.607, 20.018], [9.609, 8.164, 16.22]]}, "run_times": ["melt and quench of 2 cells with the learned potential PET-MAD, 64 runs (167 atoms): 1,915 to 5,042 s each on 4 vCPUs (AMD EPYC, Intel Xeon).", "r²SCAN relaxation, 128 runs (167 atoms): 102 to 1,306 s each on 16 vCPUs (AMD EPYC, Intel Xeon).", "HSE06 single point, 4 runs (167 atoms): 376 to 426 s each on 16 vCPUs (AMD EPYC)."]}